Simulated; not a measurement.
{"material": "amorphous Si₀.₉B₀.₁O₁.₉₅ on monolayer WSe₂", "family": "amorphous insulators on monolayer channels", "design": {"channel": "WSe2", "host": "Si", "guest": "B", "share": 0.1, "nitrogen": 0}, "what": "one periodic stack of amorphous Si₀.₉B₀.₁O₁.₉₅ and monolayer WSe₂, with two interfaces", "formula": "W12B4H8O90Se24Si40", "method": "A stack is periodic, with one perfect trigonal prismatic sheet of 12 formula units between the two faces of a film of the insulator. The film was melted and quenched alone by the learned potential PET-MAD, with every mass set to 25 u, and four hydrogens on each face, which extra anions balance (two H₂O in an oxide). Restraints kept it within 21 Å, the anions apart, and each hydrogen on an anion near its face. That potential, with D3's dispersion, laid the sheet on the film and set the stack's height. Then r²SCAN+rVV10 relaxed its atoms for up to about eight steps at Γ, and r²SCAN at one other k-point lined up the sheet and the film's middle by the potentials at their atoms. The insulator's edges are medians over 6 cells of the glass alone, which PET-MAD quenched and r²SCAN relaxed. They are from PBE0 with 1/ε∞ of exact exchange, in one snapshot of PET-MAD's zero-point and 300 K vibrations. The sheet is cut from the 2H crystal, as r²SCAN+rVV10 relaxes that. Its edges are the free sheet's in HSE06, each moved as spin–orbit coupling moves r²SCAN's. The code is our DFT code, but for the crystal, the spin–orbit shifts and the glass's ε∞, which are VASP's.", "check_against_measurements": {"summary": "This method failed its check, against 20 barriers for holes by photoemission on MoS₂ and WS₂ of one or more layers. A change of insulator was 1.31 eV off (root mean square), where 0.5 was allowed and predicting no change gives 1.28. The values were 1.0 eV off, and the worst, one each of TiO₂ and ZnO, 2.5 eV. Three changes of channel on silica were 0.95 eV off, against 0.57. Six conduction edges by internal photoemission were from 0.4 eV too low to 1.4 eV too high. These figures are from before hydrogen was tethered to the anions in the melt. The channel's gap, which the barrier for electrons subtracts, is unchecked, as are the density, the permittivity and the bonds.", "properties": {}}, "caveats": ["The barriers rest on the dipoles of the film's faces, which the potential and the assumed amount of hydrogen set, and the standard errors leave that out. The potential feels no long-range field, and nothing keeps a film unpolarised. So a stack's barriers are for the film's middle, between faces whose own can differ by 2 eV. An insulator that is grown on a sheet may meet it quite differently, and its screening of the sheet's gap isn't included.", "A stack has a gap if r²SCAN gives it over 0.3 eV at its one k-point. The others are averaged in, and the mean is unsound if they are the majority.", "By our own rule, a cell is partly crystallised if its cations' strongest Bragg peak is over half a perfect crystal's. Glassy ones have 0.15 to 0.4 of it, and some lie between.", "The hybrid's gaps of these glasses can miss those of real films by about 2 eV either way. Silica's is 9.9 eV against a measured 8.9 (Afanas'ev and Stesmans, 2000).", "The quick quench leaves defects in some films, such as molecules of water, or silicon with under four anions."], "against_photoemission": "This very pair wasn't compared. In the check's SiO₂ on multilayer WSe₂, the insulator's conduction edge over the channel's valence edge is 0.41 eV below one group's measured value. This design may miss by another amount.", "this_stack": {"electron_barrier_ev": 4.712, "hole_barrier_ev": 3.545, "r2scan_gap_at_one_k_point_ev": 1.258}, "mean_of_all_stacks": {"electron_barrier_ev": 2.631, "hole_barrier_ev": 5.627, "percent_with_a_gap": 93.75}, "partly_crystallised": false, "strongest_bragg_peak_of_the_cations": 0.316, "closest_pair_across_without_hydrogen": {"atoms": "Se–O", "angstrom": 1.76}, "hydrogens_on_no_anion": 0, "oxygens_with_two_or_more_hydrogens": 1, "silicons_with_under_four_anions": 1, "quench_ps": 14.1, "structure_from_learned_potential": {"lattice_angstrom": [[11.424, 0.0, 0.0], [-5.712, 9.894, 0.0], [0.0, 0.0, 28.787]], "sites_fractional": [["W", 0.1622, 0.6613, 0.0593], ["Se", 0.8288, 0.3269, 0.0013], ["Se", 0.8276, 0.3274, 0.1168], ["W", 0.328, 0.9936, 0.0597], ["Se", 0.9964, 0.6619, 0.0013], ["Se", 0.9947, 0.66, 0.117], ["W", 0.1602, 0.1584, 0.0602], ["Se", 0.829, 0.8277, 0.0016], ["Se", 0.8268, 0.8261, 0.1169], ["W", 0.3279, 0.4932, 0.0589], ["Se", 0.9952, 0.1603, 0.0024], ["Se", 0.9929, 0.1602, 0.1177], ["W", 0.4942, 0.8258, 0.0584], ["Se", 0.161, 0.4933, 0.0016], ["Se", 0.1622, 0.4944, 0.1172], ["W", 0.4954, 0.3259, 0.0599], ["Se", 0.1617, 0.994, 0.0018], ["Se", 0.1614, 0.993, 0.118], ["W", 0.6614, 0.6598, 0.0586], ["Se", 0.3277, 0.3241, 0.003], ["Se", 0.3278, 0.3269, 0.1171], ["W", 0.8277, 0.9933, 0.0598], ["Se", 0.4939, 0.6579, 0.0004], ["Se", 0.4952, 0.6604, 0.1157], ["W", 0.6621, 0.1608, 0.0595], ["Se", 0.3278, 0.8278, 0.0013], ["Se", 0.33, 0.8271, 0.1171], ["W", 0.8289, 0.4949, 0.0585], ["Se", 0.4949, 0.1601, 0.0018], ["Se", 0.4961, 0.1597, 0.1176], ["W", 0.9953, 0.8275, 0.0595], ["Se", 0.6602, 0.492, 0.0012], ["Se", 0.6628, 0.4948, 0.1167], ["W", 0.9942, 0.3274, 0.0599], ["Se", 0.6623, 0.9938, 0.0015], ["Se", 0.6606, 0.9933, 0.1168], ["B", 0.2778, 0.068, 0.5354], ["O", 0.518, 0.7766, 0.5426], ["O", 0.1177, 0.5375, 0.3894], ["Si", 0.7617, 0.3085, 0.3949], ["O", 0.0479, 0.5772, 0.4697], ["Si", 0.5192, 0.2155, 0.2549], ["O", 0.7313, 0.4056, 0.6811], ["Si", 0.0164, 0.5768, 0.4149], ["O", 0.4822, 0.3877, 0.5276], ["Si", 0.7082, 0.0547, 0.4325], ["Si", 0.3667, 0.4202, 0.6587], ["O", 0.7716, 0.7217, 0.2239], ["O", 0.3426, 0.0762, 0.4951], ["O", 0.8733, 0.1388, 0.8079], ["O", 0.6324, 0.1101, 0.8123], ["Si", 0.2674, 0.2876, 0.4054], ["O", 0.7992, 0.1764, 0.1809], ["O", 0.0594, 0.4126, 0.8241], ["Si", 0.0384, 0.8554, 0.419], ["B", 0.4802, 0.9828, 0.3815], ["O", 0.429, 0.3676, 0.8984], ["O", 0.4638, 0.0691, 0.3465], ["O", 0.7845, 0.9479, 0.5474], ["Si", 0.7503, 0.1594, 0.233], ["O", 0.4128, 0.7699, 0.7459], ["O", 0.3131, 0.3291, 0.4594], ["O", 0.028, 0.7185, 0.398], ["O", 0.1915, 0.6376, 0.7981], ["Si", 0.3299, 0.4325, 0.909], ["Si", 0.5241, 0.3825, 0.8541], ["O", 0.9273, 0.1022, 0.3412], ["O", 0.5459, 0.7895, 0.3061], ["O", 0.5834, 0.3601, 0.6058], ["Si", 0.7645, 0.5417, 0.7086], ["O", 0.0746, 0.3626, 0.3231], ["O", 0.6162, 0.0008, 0.3865], ["O", 0.6691, 0.2403, 0.2465], ["O", 0.4485, 0.5034, 0.2152], ["O", 0.0175, 0.2244, 0.8843], ["O", 0.5786, 0.1446, 0.6475], ["O", 0.7421, 0.0899, 0.7298], ["O", 0.182, 0.7575, 0.7183], ["Si", 0.6967, 0.2701, 0.8262], ["Si", 0.5537, 0.7706, 0.754], ["O", 0.1089, 0.462, 0.7433], ["O", 0.1667, 0.111, 0.6771], ["O", 0.8873, 0.7895, 0.5572], ["O", 0.5214, 0.6296, 0.7781], ["Si", 0.8339, 0.877, 0.5849], ["Si", 0.022, 0.8329, 0.5272], ["O", 0.845, 0.0438, 0.427], ["O", 0.2735, 0.4187, 0.3805], ["Si", 0.276, 0.7657, 0.7621], ["O", 0.7754, 0.2876, 0.6046], ["O", 0.4483, 0.3683, 0.8038], ["Si", 0.3947, 0.4404, 0.4987], ["O", 0.3998, 0.0681, 0.2399], ["O", 0.8232, 0.2803, 0.87], ["O", 0.3658, 0.2413, 0.3802], ["O", 0.615, 0.0297, 0.5687], ["O", 0.9194, 0.6225, 0.7261], ["O", 0.5877, 0.2834, 0.8596], ["O", 0.7538, 0.2146, 0.4384], ["Si", 0.9227, 0.2338, 0.3216], ["O", 0.1954, 0.9741, 0.4187], ["O", 0.2512, 0.8241, 0.47], ["O", 0.6624, 0.517, 0.7504], ["O", 0.4568, 0.5954, 0.4765], ["O", 0.5227, 0.7606, 0.2116], ["O", 0.7029, 0.7857, 0.6173], ["O", 0.0249, 0.8498, 0.6788], ["O", 0.6388, 0.5414, 0.8427], ["O", 0.4986, 0.2764, 0.3026], ["Si", 0.1595, 0.6952, 0.5017], ["Si", 0.5701, 0.5232, 0.7902], ["O", 0.8765, 0.2083, 0.2683], ["O", 0.6491, 0.8945, 0.789], ["O", 0.3566, 0.5289, 0.8637], ["O", 0.2911, 0.6066, 0.3234], ["Si", 0.0471, 0.7723, 0.7219], ["O", 0.2054, 0.0241, 0.8415], ["Si", 0.6422, 0.6964, 0.6632], ["Si", 0.7213, 0.0574, 0.7843], ["Si", 0.1889, 0.48, 0.355], ["O", 0.9845, 0.8258, 0.4726], ["Si", 0.2535, 0.2017, 0.7214], ["O", 0.3514, 0.3475, 0.6101], ["O", 0.3845, 0.8352, 0.2726], ["B", 0.1155, 0.5027, 0.7877], ["O", 0.1622, 0.2609, 0.7446], ["Si", 0.9501, 0.266, 0.8422], ["O", 0.8221, 0.2679, 0.3504], ["O", 0.2829, 0.1107, 0.757], ["Si", 0.3961, 0.7668, 0.3235], ["O", 0.9723, 0.2547, 0.6883], ["Si", 0.5318, 0.8514, 0.2563], ["O", 0.7675, 0.0645, 0.6414], ["O", 0.6216, 0.3054, 0.3841], ["O", 0.1419, 0.9836, 0.5416], ["O", 0.0785, 0.7314, 0.54], ["Si", 0.959, 0.0566, 0.391], ["Si", 0.6387, 0.9312, 0.5335], ["Si", 0.4439, 0.3111, 0.5776], ["O", 0.3873, 0.8407, 0.3688], ["O", 0.7449, 0.6423, 0.674], ["Si", 0.3936, 0.6397, 0.5215], ["O", 0.644, 0.0011, 0.2444], ["Si", 0.3123, 0.976, 0.4512], ["O", 0.2636, 0.6582, 0.5243], ["O", 0.9568, 0.9122, 0.3891], ["Si", 0.017, 0.9849, 0.6677], ["Si", 0.4821, 0.2169, 0.3558], ["Si", 0.2181, 0.9768, 0.7892], ["O", 0.3532, 0.1497, 0.571], ["O", 0.4504, 0.0229, 0.4259], ["O", 0.0709, 0.8652, 0.7683], ["O", 0.6301, 0.7862, 0.7052], ["O", 0.9637, 0.9823, 0.6158], ["O", 0.3267, 0.4838, 0.5415], ["O", 0.3097, 0.9034, 0.7903], ["O", 0.1105, 0.1701, 0.4066], ["O", 0.793, 0.375, 0.7913], ["Si", 0.667, 0.3095, 0.6365], ["Si", 0.8475, 0.1012, 0.6902], ["B", 0.4768, 0.4132, 0.217], ["O", 0.8625, 0.4646, 0.4066], ["O", 0.3874, 0.3313, 0.6999], ["O", 0.2307, 0.4243, 0.6722], ["O", 0.5038, 0.3166, 0.2152], ["Si", 0.6836, 0.122, 0.6135], ["O", 0.9088, 0.0018, 0.7005], ["O", 0.4912, 0.5721, 0.6563], ["O", 0.6389, 0.9745, 0.4807], ["Si", 0.117, 0.3493, 0.7119], ["H", 0.4762, 0.6625, 0.2162], ["H", 0.3853, 0.9881, 0.2572], ["H", 0.6828, 0.7097, 0.2186], ["H", 0.7979, 0.7685, 0.2532], ["H", 0.0322, 0.1501, 0.8775], ["H", 0.3022, 0.57, 0.8574], ["H", 0.2087, 0.9685, 0.8659], ["H", 0.7936, 0.2329, 0.8994]]}, "structure_after_r2scan": {"lattice_angstrom": [[11.424, 0.0, 0.0], [-5.712, 9.894, 0.0], [0.0, 0.0, 28.787]], "sites_fractional": [["W", 0.1431, 0.5916, 0.0675], ["Se", 0.8118, 0.2608, 0.0118], ["Se", 0.8092, 0.2551, 0.1191], ["W", 0.3114, 0.9288, 0.0673], ["Se", 0.9785, 0.5941, 0.0089], ["Se", 0.98, 0.5965, 0.1263], ["W", 0.1429, 0.0913, 0.0673], ["Se", 0.8127, 0.7608, 0.0086], ["Se", 0.8108, 0.7614, 0.1239], ["W", 0.3112, 0.4282, 0.0662], ["Se", 0.9796, 0.0938, 0.0081], ["Se", 0.9777, 0.0907, 0.1257], ["W", 0.4794, 0.7595, 0.066], ["Se", 0.145, 0.4275, 0.0083], ["Se", 0.1479, 0.4281, 0.126], ["W", 0.4805, 0.2608, 0.0673], ["Se", 0.1449, 0.9267, 0.0091], ["Se", 0.1448, 0.9268, 0.1258], ["W", 0.6435, 0.5928, 0.066], ["Se", 0.3114, 0.2588, 0.0096], ["Se", 0.3112, 0.2607, 0.1244], ["W", 0.8112, 0.9288, 0.0661], ["Se", 0.4775, 0.5923, 0.0075], ["Se", 0.4784, 0.5938, 0.1239], ["W", 0.6365, 0.0849, 0.0665], ["Se", 0.3098, 0.7602, 0.0093], ["Se", 0.3129, 0.7603, 0.1246], ["W", 0.8118, 0.4344, 0.068], ["Se", 0.4759, 0.0933, 0.0083], ["Se", 0.4767, 0.0933, 0.126], ["W", 0.9798, 0.7606, 0.0671], ["Se", 0.6455, 0.4268, 0.0082], ["Se", 0.6445, 0.4305, 0.1253], ["W", 0.9855, 0.2598, 0.0675], ["Se", 0.6441, 0.9258, 0.0072], ["Se", 0.6435, 0.9234, 0.1244], ["B", 0.2784, 0.0872, 0.5315], ["O", 0.5276, 0.798, 0.54], ["O", 0.1264, 0.5628, 0.3815], ["Si", 0.7712, 0.331, 0.3924], ["O", 0.0634, 0.5997, 0.4635], ["Si", 0.51, 0.2361, 0.2557], ["O", 0.7321, 0.4222, 0.6788], ["Si", 0.0273, 0.6007, 0.4094], ["O", 0.4815, 0.4028, 0.525], ["Si", 0.7153, 0.0754, 0.4296], ["Si", 0.3712, 0.4371, 0.6567], ["O", 0.7301, 0.67, 0.2273], ["O", 0.3466, 0.1009, 0.4914], ["O", 0.8823, 0.1539, 0.8054], ["O", 0.6436, 0.1305, 0.8098], ["Si", 0.2705, 0.3089, 0.4031], ["O", 0.8194, 0.2401, 0.1797], ["O", 0.0726, 0.4276, 0.824], ["Si", 0.0427, 0.8759, 0.4143], ["B", 0.4866, 0.0073, 0.3781], ["O", 0.4517, 0.3828, 0.9013], ["O", 0.4751, 0.0958, 0.3424], ["O", 0.7923, 0.968, 0.5455], ["Si", 0.744, 0.1837, 0.2316], ["O", 0.4158, 0.783, 0.746], ["O", 0.3104, 0.3516, 0.4572], ["O", 0.0362, 0.7413, 0.3928], ["O", 0.1925, 0.6528, 0.797], ["Si", 0.3367, 0.425, 0.9148], ["Si", 0.5392, 0.4024, 0.8545], ["O", 0.9359, 0.127, 0.3363], ["O", 0.5657, 0.8321, 0.3041], ["O", 0.583, 0.3733, 0.6032], ["Si", 0.7674, 0.5574, 0.7073], ["O", 0.0819, 0.388, 0.3159], ["O", 0.6206, 0.0225, 0.3842], ["O", 0.6584, 0.257, 0.2432], ["O", 0.4082, 0.5024, 0.2287], ["O", 0.0268, 0.2346, 0.8822], ["O", 0.5836, 0.1614, 0.6451], ["O", 0.7492, 0.1072, 0.7274], ["O", 0.1857, 0.7716, 0.7169], ["Si", 0.713, 0.2901, 0.8248], ["Si", 0.5581, 0.7861, 0.7528], ["O", 0.1122, 0.4755, 0.7428], ["O", 0.171, 0.1264, 0.675], ["O", 0.8896, 0.8052, 0.553], ["O", 0.5291, 0.6463, 0.7775], ["Si", 0.8393, 0.8928, 0.5823], ["Si", 0.0237, 0.8493, 0.5223], ["O", 0.8501, 0.0626, 0.422], ["O", 0.2764, 0.4366, 0.3755], ["Si", 0.2787, 0.7804, 0.7611], ["O", 0.7795, 0.3067, 0.6024], ["O", 0.4562, 0.3857, 0.8057], ["Si", 0.398, 0.4606, 0.4966], ["O", 0.3899, 0.088, 0.2423], ["O", 0.835, 0.293, 0.8689], ["O", 0.3726, 0.2628, 0.3807], ["O", 0.6227, 0.0503, 0.566], ["O", 0.9225, 0.6381, 0.7247], ["O", 0.6058, 0.3059, 0.858], ["O", 0.7647, 0.2363, 0.4353], ["Si", 0.9301, 0.2584, 0.3177], ["O", 0.1986, 0.9967, 0.415], ["O", 0.258, 0.8494, 0.466], ["O", 0.666, 0.5276, 0.75], ["O", 0.4648, 0.6153, 0.4741], ["O", 0.5373, 0.7671, 0.2134], ["O", 0.7093, 0.8023, 0.6152], ["O", 0.0299, 0.8649, 0.6769], ["O", 0.65, 0.5614, 0.842], ["O", 0.5046, 0.3051, 0.3035], ["Si", 0.1685, 0.7181, 0.4969], ["Si", 0.5771, 0.5396, 0.79], ["O", 0.8713, 0.227, 0.2646], ["O", 0.6556, 0.9117, 0.7871], ["O", 0.3474, 0.5206, 0.8708], ["O", 0.31, 0.6313, 0.319], ["Si", 0.0511, 0.7874, 0.7202], ["O", 0.2086, 0.0401, 0.8395], ["Si", 0.6463, 0.7139, 0.6614], ["Si", 0.7298, 0.0746, 0.7818], ["Si", 0.1989, 0.5035, 0.3488], ["O", 0.9853, 0.8423, 0.4675], ["Si", 0.258, 0.2173, 0.7191], ["O", 0.3531, 0.365, 0.6078], ["O", 0.3945, 0.8556, 0.2671], ["B", 0.1218, 0.5175, 0.7871], ["O", 0.1674, 0.2767, 0.7427], ["Si", 0.9613, 0.2793, 0.8405], ["O", 0.829, 0.2904, 0.3468], ["O", 0.2881, 0.1275, 0.7551], ["Si", 0.4086, 0.7935, 0.3197], ["O", 0.9791, 0.2716, 0.6859], ["Si", 0.5429, 0.874, 0.2519], ["O", 0.7737, 0.0832, 0.6388], ["O", 0.6302, 0.3275, 0.3832], ["O", 0.1425, 0.0004, 0.5362], ["O", 0.0815, 0.7484, 0.5344], ["Si", 0.9644, 0.0768, 0.3862], ["Si", 0.6477, 0.9527, 0.531], ["Si", 0.4438, 0.3263, 0.5751], ["O", 0.3922, 0.8655, 0.3641], ["O", 0.7482, 0.6602, 0.674], ["Si", 0.4027, 0.6624, 0.5186], ["O", 0.6468, 0.0215, 0.2303], ["Si", 0.3165, 0.001, 0.4476], ["O", 0.2749, 0.6842, 0.5195], ["O", 0.9616, 0.9324, 0.3836], ["Si", 0.0218, 0.9996, 0.6654], ["Si", 0.4892, 0.2403, 0.356], ["Si", 0.2222, 0.9932, 0.7872], ["O", 0.3506, 0.1653, 0.5683], ["O", 0.4541, 0.0495, 0.4215], ["O", 0.0751, 0.8816, 0.7663], ["O", 0.6318, 0.8024, 0.7034], ["O", 0.9699, 0.996, 0.6132], ["O", 0.3335, 0.5076, 0.5396], ["O", 0.313, 0.9191, 0.7887], ["O", 0.1143, 0.1902, 0.4028], ["O", 0.8154, 0.3957, 0.7914], ["Si", 0.6693, 0.3262, 0.634], ["Si", 0.854, 0.1184, 0.6875], ["B", 0.4521, 0.4241, 0.2261], ["O", 0.8731, 0.4872, 0.4027], ["O", 0.3921, 0.3469, 0.6974], ["O", 0.2371, 0.4433, 0.6713], ["O", 0.4894, 0.336, 0.218], ["Si", 0.6901, 0.1413, 0.6112], ["O", 0.913, 0.0169, 0.6978], ["O", 0.4964, 0.5885, 0.654], ["O", 0.6485, 0.9966, 0.4781], ["Si", 0.1224, 0.366, 0.7104], ["H", 0.4809, 0.6708, 0.2219], ["H", 0.3818, 0.0078, 0.2576], ["H", 0.6769, 0.7143, 0.2244], ["H", 0.7592, 0.6849, 0.2593], ["H", 0.036, 0.1568, 0.876], ["H", 0.2774, 0.5433, 0.866], ["H", 0.203, 0.9793, 0.8636], ["H", 0.8042, 0.2434, 0.8979]]}, "definitions": "The barrier for holes is the channel's valence edge less the insulator's, and that for electrons is the insulator's conduction edge less the channel's. By our own rule, the glass's valence edge passes over one filled level for every 20 anions, which in oxides usually puts it 0.2 to 0.7 eV under the highest, and with nitrogen can put it further. Its conduction edge passes over up to as many empty levels that are spread over fewer than ten atoms.", "run_times": ["r²SCAN and HSE06 on the channel in our DFT code, 2 runs (3 to 12 atoms): 24 to 45 s each on 16 vCPUs (AMD EPYC, Intel Xeon).", "melt, quench and vibrations of the glass with PET-MAD, 6 runs (118 atoms): 2,269 to 2,342 s each on 4 vCPUs (AMD EPYC).", "r²SCAN relaxation of the glass in our DFT code, 6 runs (118 atoms): 123 to 298 s each on 16 vCPUs (AMD EPYC).", "levels of the glass in our DFT code, once with HSE06 and twice with dielectric-dependent PBE0, 6 runs (118 atoms): 240 to 403 s each on 16 vCPUs (AMD EPYC, Intel Xeon).", "melt and quench of the film with PET-MAD, 16 runs (142 atoms): 2,464 to 4,456 s each on 4 vCPUs (AMD EPYC).", "relaxation of the sheet on the film with PET-MAD and D3, 16 runs (178 atoms): 464 to 859 s each on 4 vCPUs (AMD EPYC).", "r²SCAN+rVV10 relaxation of the stack in our DFT code, 16 runs (178 atoms): 74 to 267 s each on 16 vCPUs (AMD EPYC, Intel Xeon)."]}